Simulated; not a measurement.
{"formula": "Ba2SrTe3", "space_group": "Immm", "property": "electric field gradients and quadrupole couplings", "method": {"name": "r²SCAN+rVV10", "program": "dft", "known_error": "In our tests on 74 crystals, 83 quadrupole couplings of various elements lay typically 10% from the measured ones, and within 25% four times in five, though small ones can be far off."}, "notes": ["The gradients are for atoms at rest. Vzz is the tensor's principal value of largest size. A coupling is the size of eQVzz/h, for the isotope's tabulated quadrupole moment Q (Stone, IAEA, INDC(NDS)-0833, 2021). A site's number counts its element's sites in the structure's order.", "Spin–orbit coupling is left out, which can move the gradients at and beside Te. In our tests it moved some heavy elements' by next to nothing, and Bi's in Bi₂Se₃ by over half.", "The remaining notes are on the crystal's structure and ground state.", "The gap in r²SCAN+rVV10 is typically 20 to 30% too narrow, by our tests.", "With spin–orbit coupling a gap in r²SCAN+rVV10 is usually too narrow, so it needn't be nearer the real one than the gap without."], "caution": "Some of these results are doubtful; see the notes after them.", "values": {"sites": {"Ba": {"Vzz_1e21_V_per_m2": -0.87, "asymmetry": 0.88, "Vzz_axis": "along b (towards a neighbouring Te)", "isotope": "137Ba", "quadrupole_coupling_size_MHz": 4.97, "highest_NQR_line_MHz": 2.78}, "Sr": {"Vzz_1e21_V_per_m2": 1.45, "asymmetry": 0.49, "isotope": "87Sr", "quadrupole_coupling_size_MHz": 10.7, "highest_NQR_line_MHz": 1.75}, "Te1": {"Vzz_1e21_V_per_m2": 5.86, "asymmetry": 0.38}, "Te2": {"Vzz_1e21_V_per_m2": -2.75, "asymmetry": 0.55}}}, "structure": {"cell": {"a": 4.873, "b": 6.917, "c": 14.644}, "sites": [["Ba", "4i", 0, 0, 0.3322], ["Sr", "2a", 0, 0, 0], ["Te", "2d", 0.5, 0, 0.5], ["Te", "4j", 0.5, 0, 0.1593]], "relaxed_in": "r²SCAN+rVV10", "starting_structure": "a calculated one from the Alexandria database"}, "ground_state": {"method": "r²SCAN+rVV10", "program": "dft", "energy_above_hull_meV_per_atom": 11, "magnetic_order": "none"}, "notes_on_the_results": {"notes": ["Where the asymmetry is near 1, Vzz's sign and axis say little."]}, "run_times": {"this_property": ["r²SCAN+rVV10 single point with electric field gradients (6 atoms, 160 k-points): 18 s on 4 vCPUs (AMD EPYC)."]}}